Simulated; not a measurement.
{"formula": "Zn2GaV3O8", "space_group": "R-3", "property": "band gap and magnetic moments under pressure", "method": {"name": "r²SCAN+U (U = 1 eV on V), from cells of slightly less and more volume with the shape and atoms relaxed, at 0 K", "program": "dft", "known_error": "In our tests of r²SCAN on nine mostly stiff crystals without moments, the gap's dE/d ln V was on average 1.0 eV from the measured one and its dE/dP 7 meV per GPa, though a soft crystal's error per GPa can be many times that, and those tests say nothing of a magnet's slopes."}, "notes": ["The remaining notes are on the crystal's structure and ground state.", "In our tests on oxides, the gap in r²SCAN with a U missed measured ones by 0.5 eV on average, and was about as often too wide as too narrow.", "r²SCAN+U can choose the wrong magnetic order, or give one to a crystal that really has none.", "With a U, an order of the d orbitals can distort a crystal far more than it really does."], "structure": {"cell": {"a": 5.915, "c": 14.672}, "sites": [["Zn", "6c", 0, 0, 0.3744], ["Ga", "3a", 0, 0, 0], ["V", "9d", 0.5, 0, 0.5], ["O", "6c", 0, 0, 0.2387], ["O", "18f", 0.0298, 0.5068, 0.7513]], "relaxed_in": "r²SCAN+U (U = 1 eV on V)", "starting_structure": "a guess, made by putting other elements into another crystal's structure, and relaxing or resizing it with learned potentials"}, "values": {"gap_slope_with_pressure_meV_per_GPa": -9.1, "gap_slope_with_log_volume_eV": 1.73, "least_direct_gap_slope_with_log_volume_eV": 1.37, "log_moment_slope_with_log_volume": 0.13, "hydrostatic_bulk_modulus_GPa": 191}, "ground_state": {"method": "r²SCAN+U", "program": "dft", "energy_above_hull_meV_per_atom": 8, "band_gap_eV": 1.51, "magnetic_order": "antiferromagnetic"}, "notes_on_the_results": {"notes": ["With 2% less and more volume (steps of 0.02 in ln V), and the shape and atoms relaxed, in the same magnetic order, the pressure changes by +3.98 and −3.64 GPa, which is a bulk modulus of 191 GPa. Each 1% of volume changes a by 0.35% and c by 0.30%.", "The r²SCAN+U gap changes by −35 meV when squeezed and by +34 meV when stretched, so dE/d ln V is 1.73 eV and dE/dP is −9.1 meV per GPa.", "The least direct gap changes by −28 meV when squeezed and by +27 meV when stretched, so its dE/d ln V is 1.37 eV and its dE/dP is −7.2 meV per GPa.", "The integral of the spin density's size, which is 0.44 μB per atom, changes by −0.26% when squeezed and by +0.27% when stretched, so d ln m/d ln V is 0.13.", "The remaining notes are on the crystal's structure and ground state.", "The crystal's structure is within 0.1 Å of space group R-3m.", "The crystal's relaxation began in space group R-3m with 14 atoms in the primitive cell, and didn't keep that symmetry."]}, "run_times": {"this_property": ["r²SCAN+U relaxation in a fixed cell, 5 runs (28 atoms, 196 k-points, spin-polarised): from 30 s (1 step) to 75 s (5 steps) on 16 vCPUs (AMD EPYC), summing to 3.8 min.", "r²SCAN+U single point with band energies, 3 runs (28 atoms, 196 k-points, bands at 29 k-points, spin-polarised): 20 to 25 s each on 16 vCPUs (AMD EPYC), summing to 66 s.", "Together these used 78 vCPU-minutes."]}}